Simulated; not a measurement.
{"formula": "Zr3BiTe", "space_group": "P2_1/m", "property": "plasma frequency and Fermi velocity", "method": {"name": "r²SCAN+rVV10", "program": "The DFT code and BoltzTraP2 26.3.1", "known_error": "In our tests on 28 metals, its plasma frequencies missed the measured ones by 13% in the median and were mostly too high, most of all in the magnets Fe and FeSn, at 1.7 and 2.6 times the measured."}, "notes": ["BoltzTraP2 interpolated the bands from 1728 irreducible k-points. The sums over the Fermi surface are at 300 K, without spin–orbit coupling. The plasma frequency is Drude's, unscreened. All electrons are taken to have one mean free path λ, which isn't calculated. Correlations that make electrons heavier are left out."], "values": {"plasma_frequency_eV": 2.54, "rms_fermi_velocity_1e5_m_per_s": 3.23, "resistivity_times_mean_free_path_1e-16_ohm_m2": 26.4, "lowest_plasma_frequency_eV": 2.37, "highest_plasma_frequency_eV": 2.84, "resistivity_times_mean_free_path_along_best_axis_1e-16_ohm_m2": 22.4, "resistivity_times_mean_free_path_along_worst_axis_1e-16_ohm_m2": 30.3}, "structure": {"cell": {"a": 7.502, "b": 3.897, "c": 8.409, "beta": 91.26}, "sites": [["Zr", "2e", 0.005, 0.25, 0.3449], ["Zr", "2e", 0.1367, 0.25, 0.9317], ["Zr", "2e", 0.5604, 0.25, 0.1601], ["Bi", "2e", 0.7413, 0.25, 0.8184], ["Te", "2e", 0.2839, 0.25, 0.6003]], "relaxed_in": "r²SCAN+rVV10", "starting_structure": "a calculated one from the Alexandria database"}, "ground_state": {"method": "r²SCAN+rVV10", "program": "dft", "energy_above_hull_meV_per_atom": 20, "magnetic_order": "none"}, "notes_on_the_results": {"notes": ["The plasma frequency is 2.84 eV along b, 2.40 at 21° from a and 2.37 at 20° from [101], with a root mean square of 2.54. On their own k-mesh, these sums have 0.58 states per eV and atom at the Fermi level.", "The resistivity times λ is 22.4 × 10⁻¹⁶ Ω m² along b, 27.7 at 9° from [10−1] and 30.3 at 16° from [101], with a harmonic mean of 26.4."]}, "run_times": {"this_property": ["r²SCAN+rVV10 single point with band energies, 7 runs (10 atoms, 192 k-points): from 13 s (bands at 88 k-points) to 47 s (bands at 1,728 k-points) on 16 vCPUs (AMD EPYC), summing to 2.7 min.", "BoltzTraP2, band interpolation and Boltzmann transport, 4 runs (10 atoms, 6 bands): from 3 s (88 irreducible k-points) to 10 s (1,728 irreducible k-points) on 4 vCPUs, summing to 20 s.", "Together these used 45 vCPU-minutes."]}}